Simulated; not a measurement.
{"formula": "Sc4AuC2S", "space_group": "P-6m2", "property": "Bader charges", "method": {"name": "r²SCAN, with Bader's analysis of the density", "program": "our DFT code", "known_error": "In our tests on over 100 crystals, our DFT code's and VASP's mean charges of an element differed by 0.01 e in the median, and by about 0.3 e at most, in perchlorates, where our DFT code's match a calculation with all the electrons."}, "notes": ["Sites are numbered by element in the order of the structure's list, and are given only where an element's atoms differ by 0.05 e or more.", "A Bader charge is not an oxidation state: in a salt it's usually smaller, and in an alloy it also counts how the atoms share the space.", "Our own script averages the atoms' charges, and gives any maximum of the density on a bond between two like atoms of a non-metal or metalloid to those atoms.", "Electrons between the atoms, as in an electride, count as an atom's unless the density has a maximum there.", "The values leave out spin–orbit coupling."], "caution": "The crystal's structure or ground state is in some doubt; see the notes after the results.", "structure": {"cell": {"a": 3.428, "c": 12.628}, "sites": [["Sc", "2g", 0, 0, 0.3609], ["Sc", "2h", "1/3", "2/3", 0.1694], ["Au", "1a", 0, 0, 0], ["C", "2i", "2/3", "1/3", 0.2626], ["S", "1d", "1/3", "2/3", 0.5]], "relaxed_in": "r²SCAN", "starting_structure": "a calculated one from the Open Quantum Materials Database"}, "values": {"mean_charges_e": {"Sc": 1.73, "Au": -1.13, "C": -2.19, "S": -1.4}, "charges_of_unlike_sites_e": {"Sc1": 1.76, "Sc2": 1.69}, "mean_basin_volumes_Å3": {"Sc": 10.1, "Au": 28.6, "C": 18.1, "S": 23.4}}, "ground_state": {"method": "r²SCAN", "program": "our DFT code", "energy_above_hull_meV_per_atom": 19, "magnetic_order": "ferromagnetic", "kind_of_order_is_decided_in_this_method": false}, "notes_on_the_results": {"notes": ["The remaining notes are on the crystal's structure and ground state.", "The magnetic order is undecided, since a rougher run with opposed spins, which are slight within the atomic spheres, ended near or below parallel spins and wasn't followed up. DFT often gives a metal weak moments that the real one lacks, so this one's may not be real."]}, "run_times": {"this_property": ["Our DFT code, r²SCAN single point with Bader charges (8 atoms, 900 k-points, spin-polarised): 82 s on 4 vCPUs (AMD EPYC)."]}}